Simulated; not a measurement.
{"formula": "PtAu15", "space_group": "P-6m2", "property": "Mössbauer parameters", "of": {"nucleus": "197Au"}, "method": {"name": "r²SCAN", "program": "dft", "known_error": "Those of linear gold(I) were 11 to 38% too small, and those of square-planar gold(III) up to 1.9 mm/s off, most of all where the measured one is near zero."}, "notes": ["Spin–orbit coupling is left out, which can move the gradients at and beside Pt and Au. In our tests it moved some heavy elements' by next to nothing, and Bi's in Bi₂Se₃ by over half."], "caution": "Some of these results are doubtful; see the notes after them.", "values": {"sites": {"Au1": {"isomer_shift_mm_per_s": null, "quadrupole_splitting_mm_per_s": 0.12}, "Au2": {"isomer_shift_mm_per_s": null, "quadrupole_splitting_mm_per_s": 0.13, "Vzz_1e21_V_per_m2": 1.22, "asymmetry": 0, "Vzz_axis": "along c"}, "Au3": {"isomer_shift_mm_per_s": null, "quadrupole_splitting_mm_per_s": -0.79, "Vzz_1e21_V_per_m2": -7.27, "asymmetry": 0.38, "Vzz_axis": "at right angles to c (towards a neighbouring Pt)"}, "Au4": {"isomer_shift_mm_per_s": null, "quadrupole_splitting_mm_per_s": -0.08}, "Au5": {"isomer_shift_mm_per_s": null, "quadrupole_splitting_mm_per_s": -0.34, "Vzz_1e21_V_per_m2": -3.1, "asymmetry": 0.53, "Vzz_axis": "at 50° to its shortest bond (to Au)"}}}, "structure": {"cell": {"a": 5.757, "c": 9.709}, "sites": [["Pt", "1a", 0, 0, 0], ["Au", "1b", 0, 0, 0.5], ["Au", "2h", "1/3", "2/3", 0.2516], ["Au", "3j", 0.4994, 0.5006, 0], ["Au", "3k", 0.5008, 0.4992, 0.5], ["Au", "6n", 0.8342, 0.1658, 0.2473]], "relaxed_in": "r²SCAN", "starting_structure": "a calculated one from the Alexandria database"}, "ground_state": {"method": "r²SCAN", "program": "dft", "energy_above_hull_meV_per_atom": 12, "magnetic_order": "none"}, "notes_on_the_results": {"notes": ["The parameters are for atoms at rest. Velocities are for the γ ray of 77.3 keV. The splitting has the sign of eQVzz, for the ground level's tabulated quadrupole moment Q of +547 mb (Stone, IAEA, INDC(NDS)-0833, 2021). A site's number counts its element's sites in the structure's order.", "At Au1 the isomer shift comes out as −0.83 mm/s.", "At Au1, a coarser mesh of k-points changes the quadrupole splitting by 0.06 mm/s.", "So its gradient, in 10²¹ V/m², isn't given as a value: Vzz = +1.16 along c and η = 0.", "At Au2 the isomer shift comes out as −0.98 mm/s.", "At Au2, a coarser mesh of k-points changes the quadrupole splitting by 0.03 mm/s.", "At Au3 the isomer shift comes out as −0.76 mm/s.", "At Au3, a coarser mesh of k-points changes the quadrupole splitting by 0.09 mm/s.", "At Au4 the isomer shift comes out as −0.84 mm/s.", "At Au4, a coarser mesh of k-points changes the quadrupole splitting by 0.06 mm/s.", "So its gradient, in 10²¹ V/m², isn't given as a value: Vzz = −0.72 at right angles to c and η = 0.43.", "At Au5 the isomer shift comes out as −0.83 mm/s.", "At Au5, a coarser mesh of k-points changes the quadrupole splitting by 0.03 mm/s.", "By Löwdin's projections in the DFT code, Au2's d orbitals hold 9.78 electrons, and dxy + dx²−y² − (dxz + dyz)/2 − dz² is −0.01, with z along the axis of Vzz; Au3's d orbitals hold 9.76 electrons, and dxy + dx²−y² − (dxz + dyz)/2 − dz² is +0.02, with z along the axis of Vzz; Au5's d orbitals hold 9.77 electrons, and dxy + dx²−y² − (dxz + dyz)/2 − dz² is 0.00, with z along the axis of Vzz. These counts move charge from anions to cations, so they compare only between sites with like neighbours, and to about 0.03 electron. A positive imbalance makes Vzz more positive, but uneven p orbitals, which aren't counted, often outweigh it.", "The isomer shift is against a source in Pt, from the density at the nucleus by a straight line that is fitted to the measured shifts of 12 sites. It misses those by nearly a fifth of their range, so the shift isn't given as a value."]}, "run_times": {"this_property": ["r²SCAN single point with electric field gradients (16 atoms, 847 k-points): 89 s on 4 vCPUs (Intel Xeon).", "r²SCAN single point with electric field gradients on a coarser k-mesh as a check (16 atoms, 405 k-points): 75 s on 4 vCPUs (Intel Xeon).", "r²SCAN single point (16 atoms, 1,008 k-points): 61 s on 16 vCPUs (Intel Xeon).", "Together these used 27 vCPU-minutes."]}}